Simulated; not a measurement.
{"formula": "LaZnSi", "space_group": "I-4m2", "property": "magnetic ground state among collinear orders", "method": {"name": "r²SCAN", "program": "dft", "known_error": "On metals with no moment on V to Ni or in an f shell in our tests, it told rightly whether a magnet has a net moment or is an antiferromagnet in 4 of 7, gave moments to 7 of 18 that have no magnetic order, and made weak magnets' moments several times too large. Its competing phases and elements may have used any of our builds. Put on one zero, their energies agreed within 0.13 meV per atom in nine of ten, but about one magnetic run in fifty ended in another state."}, "notes": ["The moments are spins alone, and a site's is that within a sphere whose radius is about 0.4 of its atom's shortest bond.", "A label such as La1 counts that element's sites, in the structure's order.", "The polarisation is averaged over about 0.1 eV."], "caution": "Some of these results are doubtful; see the notes after them.", "structure": {"cell": {"a": 4.294, "c": 14.569}, "sites": [["La", "2a", 0, 0, 0], ["La", "2c", 0, 0.5, 0.25], ["Zn", "4e", 0, 0, 0.4154], ["Si", "4f", 0, 0.5, 0.6682]], "relaxed_in": "r²SCAN", "starting_structure": "a calculated one from the Alexandria database"}, "values": {"magnetic_order": "ferromagnetic", "kind_of_order_is_decided_in_this_method": false, "net_moment_μB_per_formula_unit": 0.23, "magnetisation_T": 0.039, "site_moments_μB": {"La1": 0.09, "La2": 0.03}, "spin_polarisation_at_fermi_level_percent": 9, "list_of_orders": [{"order": "parallel spins", "energy_meV_per_magnetic_atom": 0}, {"order": "no moments", "energy_meV_per_magnetic_atom": 11.3}]}, "ground_state": {"method": "r²SCAN", "program": "dft", "energy_above_hull_meV_per_atom": 28}, "notes_on_the_results": {"notes": ["By their coarse meshes of k-points, the list's energies can be several meV off.", "The crystal lies 28 meV per atom above another structure of this formula, one built by analogy with a form of LaZnSn, in space group P6_3/mmc.", "The magnetic order is undecided, since a rougher run with opposed spins, which are slight within the atomic spheres, ended near or below parallel spins and wasn't followed up. The values are for the lowest of the other states. DFT often gives a metal weak moments that the real one lacks, so this one's may not be real.", "No state is clearly lower than this one, of those found from seven collinear starts. The list's distances and energies, per magnetic atom, are from rougher runs with fewer k-points, on the structure relaxed from parallel spins. With the full k-points, and relaxed only where that promised a gain, the best other state lies 9.6 meV per magnetic atom higher. Most of the moment lies outside the spheres of the atoms that count as magnetic, so these energies aren't couplings between those atoms' spins. One rougher run, whose opposed spins are slight within the atomic spheres, ended 1.9 meV per magnetic atom below parallel spins, and isn't counted among the other states. So parallel spins may lead by less or not at all. The atoms that count as magnetic here are half of the La."]}}